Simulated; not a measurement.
{"series": "Al in the voids of amorphous Ta–Si–N with about 2.5 to 3 Ta to each Si", "what_changes": "the share of N", "about": "These values are gathered from the members' own records, and the series may have further members that aren't given here. A pair of members is compared in the methods that have both. The methods disagree on it if two put it in opposite orders, each by more than any stated margin, and it's otherwise too close to tell if one is within that margin. Signs are counted likewise. A percentage is null where the mean size is within the margin. Agreement between methods doesn't show that they're right.", "quantities": [{"quantity": "the mean solution energy of an extra atom that was put into a void, against its element, in eV", "methods_and_checks": ["Plane-wave PAW DFT, on paths that a learned potential proposed, in cells of 100 to 120 atoms that learned potentials quenched. The other methods are single points on them, and PBEsol's and RPBE's are scaled to their own volumes. This missed its check. It rests on three loose measurements of Cu's activation energy, with a mark of 25% on average. The last probably includes the energy of solution, and our mean top over the element is 58% under it. We found no value that we could use for amorphous Ta–N, Ta–Si–N, Ti–Si–N, W–N or a carbide. In 32 scored cases in metallic glasses the same barrier was on average 53% off, and too low in all. So these single hops' barriers and rates shouldn't be taken for those of long-range diffusion. No solution energy was checked. Sites differ, so in nitrides and carbides a case's mean solution energy has a standard error of about 0.24 eV (34% of its typical size), and its mean barrier one of 0.23 eV (18%). In other hosts those are 0.16 eV (26%) and 0.18 eV (16%)."]}, {"quantity": "the mean barrier of the lowest single hop that was found from where it came to rest, in eV", "methods_and_checks": ["Plane-wave PAW DFT, on paths that a learned potential proposed, in cells of 100 to 120 atoms that learned potentials quenched. The other methods are single points on them, and PBEsol's and RPBE's are scaled to their own volumes. This missed its check. It rests on three loose measurements of Cu's activation energy, with a mark of 25% on average. The last probably includes the energy of solution, and our mean top over the element is 58% under it. We found no value that we could use for amorphous Ta–N, Ta–Si–N, Ti–Si–N, W–N or a carbide. In 32 scored cases in metallic glasses the same barrier was on average 53% off, and too low in all. So these single hops' barriers and rates shouldn't be taken for those of long-range diffusion. No solution energy was checked. Sites differ, so in nitrides and carbides a case's mean solution energy has a standard error of about 0.24 eV (34% of its typical size), and its mean barrier one of 0.23 eV (18%). In other hosts those are 0.16 eV (26%) and 0.18 eV (16%)."], "members": [{"member": "amorphous Ta₇₅Si₂₅", "note": "In 1 of 6 places it took a host atom's site.", "r²SCAN": 0.84, "PBEsol": 0.75, "RPBE": 0.76}, {"member": "amorphous Ta₅₀Si₂₀N₃₀", "note": "In 2 of 6 places it took a host atom's site. Its record has doubts on 1 of 6 places.", "r²SCAN": 1.5, "PBEsol": 1.29, "RPBE": 1.31}, {"member": "amorphous Ta₃₆Si₁₄N₅₀", "note": "Its record has doubts on 3 of 6 places.", "r²SCAN": 1.44, "PBEsol": 1.29, "RPBE": 1.28}], "agreement": {"margin": 0.05, "all methods": {"on_each_member's_sign": {"agree": 3, "disagree": 0}, "on_each_pair's_order": {"agree": 2, "disagree": 0, "too_close_to_tell": 1}}, "PBEsol against r²SCAN": {"on_each_member's_sign": {"agree": 3, "disagree": 0}, "on_each_pair's_order": {"agree": 2, "disagree": 0, "too_close_to_tell": 1}, "mean_difference": -0.15, "mean_absolute_difference_as_percent_of_the_mean_size": 11.9, "mean_absolute_difference_in_changes_between_members_as_percent_of_their_mean_size": 18.2}, "RPBE against r²SCAN": {"on_each_member's_sign": {"agree": 3, "disagree": 0}, "on_each_pair's_order": {"agree": 2, "disagree": 0, "too_close_to_tell": 1}, "mean_difference": -0.143, "mean_absolute_difference_as_percent_of_the_mean_size": 11.4, "mean_absolute_difference_in_changes_between_members_as_percent_of_their_mean_size": 16.7}}}, {"quantity": "the mean energy at that hop's top, against the guest's element, in eV", "methods_and_checks": ["Plane-wave PAW DFT, on paths that a learned potential proposed, in cells of 100 to 120 atoms that learned potentials quenched. The other methods are single points on them, and PBEsol's and RPBE's are scaled to their own volumes. This missed its check. It rests on three loose measurements of Cu's activation energy, with a mark of 25% on average. The last probably includes the energy of solution, and our mean top over the element is 58% under it. We found no value that we could use for amorphous Ta–N, Ta–Si–N, Ti–Si–N, W–N or a carbide. In 32 scored cases in metallic glasses the same barrier was on average 53% off, and too low in all. So these single hops' barriers and rates shouldn't be taken for those of long-range diffusion. No solution energy was checked. Sites differ, so in nitrides and carbides a case's mean solution energy has a standard error of about 0.24 eV (34% of its typical size), and its mean barrier one of 0.23 eV (18%). In other hosts those are 0.16 eV (26%) and 0.18 eV (16%)."], "members": [{"member": "amorphous Ta₇₅Si₂₅", "note": "In 1 of 6 places it took a host atom's site.", "r²SCAN": 1.81, "PBEsol": 1.75, "RPBE": 1.71}, {"member": "amorphous Ta₅₀Si₂₀N₃₀"}, {"member": "amorphous Ta₃₆Si₁₄N₅₀", "note": "Its record has doubts on 3 of 6 places.", "r²SCAN": 1.05, "PBEsol": 0.7, "RPBE": 1.14}]}]}